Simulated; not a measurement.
{"subject": "Diffusion of one Y adatom on bare GaAs(110)", "series": ["Adatoms on bare GaAs(110), in which the adatom changes", "Y adatoms on bare faces of compounds and semiconductors, in which the substrate changes"], "substrate": "The cell has Ga₃₀As₃₀ and one adatom, in 11.98 × 11.30 Å at 90°, and is 24.0 Å high. The slab was cut from the bulk crystal, with 5 atomic layers and a bare, relaxed back. The lowest 2 are held. Its lattice constants are r²SCAN+rVV10's. The clean slab was relaxed in each semilocal method, also from one random shake, which found nothing lower by over 0.02 eV.", "method": {"r²SCAN+rVV10": "Plane-wave PAW in the DFT code, with a cutoff of 450 eV (the middle of a smooth one), 2 × 2 k-points shifted off Γ, Gaussian smearing of 0.01 eV extrapolated to zero, and a dipole correction. Spin is collinear, with a free moment. Each site and saddle is converged to 0.03 eV/Å on DFT's own forces, and each saddle's DFT curvature along its path is negative or nearly zero, unless a doubt says otherwise. Forces had an SCF tolerance of 1e-6 eV an atom, which is looser than the default. Each energy had the default, and the program's search for lower electronic states.", "rev-vdW-DF2": "Converged in the same way in the same cell, with a cutoff of 420 eV. Its points began at r²SCAN+rVV10's, and it had no search of its own for other sites or paths.", "PBEsol": "Converged in the same way in the same cell, with a cutoff of 420 eV. Its points began at r²SCAN+rVV10's, and it had no search of its own for other sites or paths.", "HSE06+D3(BJ)": "Single points on r²SCAN+rVV10's structures, at 420 eV, with the search for lower electronic states. D3 has its published weights, under which its coefficients can jump along a path, so the barriers are HSE06's without it. Only each route's highest saddle was repeated.", "search": "The learned potential PET-MAD-S v1.6.0, corrected to this case's 69 r²SCAN+rVV10 points, proposed the structures. From 16 unlike places it found 2 sites and traced 7 paths between sites. Exchange with the surface's atoms isn't covered. Every energy here is DFT's, but which sites a saddle joins, and the stability of each point in other directions, rest on that corrected potential. Further rounds let routes stop at minima beneath the surface that lie above the lowest site, but DFT converged no lower route, so the sites and routes are the earlier rounds'.", "left_out": "The energies have no zero-point or thermal part, and no spin–orbit coupling. The cell is neutral, and the surface has no defects but those named."}, "known_errors": ["Against 87 measured barriers on flat faces, mostly of metals, r²SCAN+rVV10's median error is 26% (0.08 eV), more often too high than too low, which misses our mark of 20%. Between cases that share an adatom or a substrate and differ by over 0.1 eV, it has the right order in 169 of 186 pairs, with a mean error of 47% of the mean difference. The measurements have errors too, and those of different laboratories sometimes differ severalfold. Only 9 of them aren't on metals (Ge(001), Si(001), TiO2(110), graphene), and there the median error is 31% (0.09 eV), or 26% in PBEsol.", "Against 26 measured adsorption energies of metal atoms, nearly all on metals, r²SCAN+rVV10's median error is 26% (0.53 eV; always guessing the measured median gives 15%), and it binds too strongly in 21. That misses our mark of 10%.", "A harder search from other starts, begun on another potential, was made for 19 random cases of this sort (4 slower ones, on the less symmetric faces above all, had not ended, and may do worse). It changed 1 of 18 barriers by over 0.03 eV (+0.12 eV), and 3 more had a value in only one of the searches. Rearranged structures are only met by chance, and it met one over 0.1 eV below the usual search's lowest in 4 of those cases. In one its lowest site was 0.1 eV (3%) lower.", "Thicker or wider slabs of this sort weren't tried with an adatom."], "meanings": "An adsorption energy is from the clean slab and the free atom, and is negative where the atom binds. A barrier for hopping is the highest saddle on the lowest route that was found from the adatom's lowest site to a copy of it, less that site's energy. A structure counts as rearranged, and not as a site, if an atom of the slab has left its place, or if the adatom lies over 2 Å below where it would touch the slab from above (by covalent radii).", "doubts": ["Some of these results are doubtful; see the notes after them."], "energies_eV": {"barrier for hopping, in the easiest direction": {"r²SCAN+rVV10": 1.122, "rev-vdW-DF2": 0.773, "PBEsol": 0.84, "HSE06": 1.115}, "barrier for hopping, in any other direction": {"r²SCAN+rVV10": 2.029, "rev-vdW-DF2": 1.823, "PBEsol": 2.012, "HSE06": 1.965}, "adsorption energy": {"r²SCAN+rVV10": -4.565, "rev-vdW-DF2": -4.325, "PBEsol": -4.7, "HSE06+D3(BJ)": -4.599}}, "agreement_between_methods": ["The barrier for hopping spans 0.349 eV among these 4 methods, or 36% of their mean size.", "The adsorption energy spans 0.375 eV among these 4 methods, or 8% of their mean size.", "They agree on the sign of each energy that more than one of them gives."], "rates_per_second": {"about": "At 25, 100, 250 and 400 °C, for crossing one copy of that saddle from the site that its barrier counts from, by transition-state theory with no tunnelling or recrossing. Every method takes r²SCAN+rVV10's prefactors, which treat the adatom alone, on a held slab, as a quantum harmonic oscillator. The prefactors haven't been checked against measurements, and an error of 0.1 eV in a barrier changes a rate 49-fold at 25 °C and 5.6-fold at 400 °C.", "hopping, in the easiest direction": {"prefactor": "3.0e12, 3.0e12, 3.0e12, 3.0e12 (from vibrations of 3.4, 4.5 and 5.2 THz at the site, and 4.6 and 5.8 THz across the saddle)", "r²SCAN+rVV10": "3.3e-7, 2.1e-3, 4.7e1, 1.2e4", "rev-vdW-DF2": "2.6e-1, 1.1e2, 1.1e5, 5.0e6", "PBEsol": "1.9e-2, 1.4e1, 2.5e4, 1.6e6", "HSE06": "4.3e-7, 2.7e-3, 5.5e1, 1.4e4", "fastest_over_slowest": "7.9e5, 5.2e4, 2.3e3, 4.1e2"}, "hopping, in any other direction": {"prefactor": "3.7e12, 3.7e12, 3.7e12, 3.7e12 (from vibrations of 3.4, 4.5 and 5.2 THz at the site, and 3.7 and 5.9 THz across the saddle)", "r²SCAN+rVV10": "1.9e-22, 1.5e-15, 1.0e-7, 2.4e-3", "rev-vdW-DF2": "5.7e-19, 8.9e-13, 1.0e-5, 8.3e-2", "PBEsol": "3.6e-22, 2.5e-15, 1.5e-7, 3.2e-3", "HSE06": "2.3e-21, 1.1e-14, 4.3e-7, 7.2e-3", "fastest_over_slowest": "3.0e3, 6.1e2, 96, 35"}}, "routes_in_r²SCAN+rVV10": {"barrier for hopping, in the easiest direction": "The route runs along the [1-10] chains. On the corrected potential the route has 3 moves, of 2.2, 2.2 and 0.2 Å, and advances by (-4.0, 0.0) Å. A move of under 0.3 Å is the surface's own rearrangement, such as a dimer's flip.", "barrier for hopping, in any other direction": "The route runs across the [1-10] chains. On the corrected potential the route has 2 moves, of 4.9 and 2.2 Å, and advances by (0.0, 5.7) Å."}, "sites_and_saddles_in_r²SCAN+rVV10": {"lowest site": {"nearest_neighbours_A": "1 Ga at 2.73, 1 Ga at 2.85, 1 As at 2.87, 1 As at 2.94, 1 As at 2.99, 1 Ga at 3.01, 1 As at 3.12", "height_over_the_clean_slab's_outermost_atom_A": 0.19, "most_displaced_atom_of_the_slab": "Ga, by 1.03 Å, with its neighbours 1 As at 2.42, 1 As at 2.72, 1 Y at 2.73 Å", "adatom's_Bader_charge_e": 1.67, "adatom's_Hirshfeld_moment_muB": 0.26, "cell's_moment_muB": 1.0, "highest_filled_and_lowest_empty_level_at_the_sampled_k_points_from_the_vacuum_eV": {"r²SCAN+rVV10": [-4.48, -3.61], "HSE06+D3(BJ)": [-4.56, -3.42]}, "atoms_around_the_adatom_A": "Y 0.00 0.00 0.00; Ga -2.28 1.49 0.05; Ga 2.18 1.77 -0.50; As 0.08 -2.85 -0.37; As 0.01 2.93 -0.20; As -1.88 0.02 -2.32; Ga 0.04 -1.54 -2.59; As 2.04 -0.02 -2.36"}, "saddle of the hop in the easiest direction": {"energy_over_the_lowest_site_eV": 1.122, "nearest_neighbours_A": "1 As at 2.67, 1 Ga at 2.72, 1 As at 2.81, 1 Ga at 3.10, 1 As at 3.15", "height_over_the_clean_slab's_outermost_atom_A": 0.23, "most_displaced_atom_of_the_slab": "Ga, by 1.31 Å, with its neighbours 1 As at 2.37, 1 As at 2.70, 1 Y at 2.72 Å", "adatom's_Bader_charge_e": 1.74, "adatom's_Hirshfeld_moment_muB": 0.05, "cell's_moment_muB": 1.0, "highest_filled_and_lowest_empty_level_at_the_sampled_k_points_from_the_vacuum_eV": {"r²SCAN+rVV10": [-3.59, -3.45], "HSE06+D3(BJ)": [-3.51, -3.25]}, "adatom's_rough_share_of_the_motion_along_the_path": 0.84, "atoms_around_the_adatom_A": "Y 0.00 0.00 0.00; As -0.60 0.59 -2.53; Ga -1.44 2.30 0.08; As 1.61 -2.27 -0.37; Ga 1.45 -0.95 -2.57; As -2.36 -2.07 -0.25; As 1.09 3.20 -0.12; Ga -0.47 -3.37 -0.99; Ga -2.53 -0.89 -2.47; Ga 3.20 2.36 -0.91"}, "saddle of the hop in another direction": {"energy_over_the_lowest_site_eV": 2.029, "nearest_neighbours_A": "1 As at 2.56, 1 Ga at 2.64", "height_over_the_clean_slab's_outermost_atom_A": 1.82, "most_displaced_atom_of_the_slab": "Ga, by 0.77 Å", "adatom's_Bader_charge_e": 1.3, "adatom's_Hirshfeld_moment_muB": 0.36, "cell's_moment_muB": 1.0, "highest_filled_and_lowest_empty_level_at_the_sampled_k_points_from_the_vacuum_eV": {"r²SCAN+rVV10": [-3.53, -2.71], "HSE06+D3(BJ)": [-3.56, -2.58]}, "adatom's_rough_share_of_the_motion_along_the_path": 0.86, "atoms_around_the_adatom_A": "Y 0.00 0.00 0.00; As -1.00 0.93 -2.16; Ga 1.04 -1.03 -2.20; As 2.82 0.73 -1.79; Ga -3.00 -0.51 -2.08; Ga -1.02 2.21 -4.20; As 1.00 -2.26 -4.21"}, "other site 1": {"energy_over_the_lowest_site_eV": 0.261, "nearest_neighbours_A": "2 As at 2.73, 1 As at 2.75, 1 Ga at 2.81, 2 Ga at 3.26", "height_over_the_clean_slab's_outermost_atom_A": 0.32, "most_displaced_atom_of_the_slab": "Ga, by 0.87 Å", "adatom's_Bader_charge_e": 1.71, "adatom's_Hirshfeld_moment_muB": 0.03, "cell's_moment_muB": 1.0, "highest_filled_and_lowest_empty_level_at_the_sampled_k_points_from_the_vacuum_eV": {"r²SCAN+rVV10": [-4.3, -3.54]}, "atoms_around_the_adatom_A": "Y 0.00 0.00 0.00; As -2.04 -1.75 -0.43; As 2.04 -1.75 -0.43; As 0.00 1.15 -2.50; Ga 0.00 2.80 -0.13; Ga -1.99 -0.36 -2.55; Ga 1.99 -0.36 -2.55; Ga 0.00 -3.28 -0.54"}}, "clean_surface": {"band_edges_on_a_Γ_centred_2x2_mesh_from_the_vacuum_eV": {"r²SCAN+rVV10": [-5.17, -4.16], "HSE06+D3(BJ)": [-5.33, -4.0]}, "the_same_at_the_k_points_of_the_adatom's_runs,_which_can_miss_the_edges": {"r²SCAN+rVV10": [-5.54, -3.85], "HSE06+D3(BJ)": [-5.7, -3.67]}}, "free_atom": {"moment_muB": {"r²SCAN+rVV10": 1.0, "rev-vdW-DF2": 1.0, "PBEsol": 1.0, "HSE06+D3(BJ)": 1.0}}, "notes_on_the_results": {"doubts": ["At the lowest site the atom lies within the top layers, with six or more of their atoms around it, so it is no ordinary adatom.", "For the saddle of the hop in the easiest direction, the program warned in HSE06+D3(BJ) that the gap may close between the k-points."]}, "run_times": ["r²SCAN+rVV10 relaxation of a clean slab (60 atoms): 88 s on 16 vCPUs (AMD EPYC).", "search for sites and paths on the learned potential PET-MAD-S v1.6.0 (61 atoms): 192 s on 8 vCPUs (Intel Xeon).", "r²SCAN+rVV10 single points that steer the search in the DFT code, 10 runs (61 atoms): 12 to 18 s each on one H100.", "search for sites and paths on the learned potential PET-MAD-S v1.6.0, corrected to the DFT points so far, 5 runs (61 atoms): 268 to 729 s each on 8 vCPUs (AMD EPYC, Intel Xeon).", "r²SCAN+rVV10 points that settle a minimum, and its search for lower states, in the DFT code, 6 runs (61 atoms): 45 to 66 s each on one H100.", "r²SCAN+rVV10 points that settle a saddle, and its search for lower states, in the DFT code, 2 runs (61 atoms): 37 to 41 s each on one H100.", "search for sites and paths on the learned potential PET-MAD-S v1.6.0, corrected to the DFT points so far (61 atoms): 434 s on 16 vCPUs (AMD EPYC).", "r²SCAN+rVV10 single point of a clean slab, with the search for lower states, in the DFT code (60 atoms): 107 s on 16 vCPUs (AMD EPYC).", "r²SCAN+rVV10 states of a free atom in the DFT code (1 atoms): 132 s on 8 vCPUs (Intel Xeon).", "r²SCAN+rVV10 single point of a clean slab, for its band edges, in the DFT code (60 atoms): 7 s on one H200.", "r²SCAN+rVV10 single points for the adatom's vibrations in the DFT code, 3 runs (61 atoms): 24 to 34 s each on one H100.", "rev-vdW-DF2 relaxation of a clean slab, 2 runs (60 atoms): 38 to 86 s each on 16 vCPUs (AMD EPYC, Intel Xeon).", "rev-vdW-DF2 single point of a clean slab, with the search for lower states, in the DFT code (60 atoms): 60 s on 16 vCPUs (AMD EPYC).", "rev-vdW-DF2 states of a free atom in the DFT code (1 atoms): 65 s on 8 vCPUs (Intel Xeon).", "rev-vdW-DF2 points that settle a minimum, and its search for lower states, in the DFT code, 2 runs (61 atoms): 35 to 46 s each on one H100.", "rev-vdW-DF2 points that settle a saddle, and its search for lower states, in the DFT code, 2 runs (61 atoms): 38 to 149 s each on one H100.", "PBEsol relaxation of a clean slab, 2 runs (60 atoms): 19 to 67 s each on 16 vCPUs (AMD EPYC, Intel Xeon).", "PBEsol single point of a clean slab, with the search for lower states, in the DFT code (60 atoms): 86 s on 16 vCPUs (Intel Xeon).", "PBEsol states of a free atom in the DFT code (1 atoms): 35 s on 8 vCPUs (Intel Xeon).", "PBEsol points that settle a minimum, and its search for lower states, in the DFT code, 2 runs (61 atoms): 30 to 64 s each on one H100.", "PBEsol points that settle a saddle, and its search for lower states, in the DFT code, 2 runs (61 atoms): 25 to 39 s each on one H100.", "HSE06+D3(BJ) single point of a clean slab, with the search for lower states, in the DFT code (60 atoms): 33 s on one H200.", "HSE06+D3(BJ) states of a free atom in the DFT code (1 atoms): 163 s on 8 vCPUs (Intel Xeon).", "HSE06+D3(BJ) single point of a clean slab, for its band edges, in the DFT code (60 atoms): 12 s on one H200.", "HSE06+D3(BJ) single points, with the search for lower states, in the DFT code (61 atoms): 94 s on one H100."]}